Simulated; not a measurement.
{"formula": "Sc3Hf3FeAs2", "space_group": "P-62m", "property": "electric field gradients and quadrupole couplings", "method": {"name": "r²SCAN", "program": "dft", "known_error": "In our tests on 74 crystals, none a known magnet or with a U, 83 quadrupole couplings lay typically 10% from the measured ones, but small ones can be far off, and in four salts with nearly degenerate d orbitals Fe's Mössbauer splittings were mostly 1.6 to 3 times too large."}, "notes": ["The gradients are for atoms at rest. Vzz is the tensor's principal value of largest size. A coupling is the size of eQVzz/h, for the isotope's tabulated quadrupole moment Q (Stone, IAEA, INDC(NDS)-0833, 2021).", "Spin–orbit coupling is left out, which can move the gradients at and beside Hf. In our tests it moved some heavy elements' by next to nothing, and Bi's in Bi₂Se₃ by over half.", "The gradients are those of the magnetic state, whose order, uneven filling of the orbitals or slight distortion can give a site a gradient or an asymmetry that the structure's symmetry forbids. Where it makes a site's atoms differ, the largest is given. An NQR line leaves out the hyperfine field of that order, which would split it.", "The remaining notes are on the crystal's structure and ground state.", "r²SCAN puts the magnetic metals Cr, Fe and Co too low in energy beside many of their compounds, so one that has been made can seem unstable, most of all where that element is among its competing phases.", "r²SCAN can give a metal moments that are too large, or that the real one lacks, and can choose the wrong order."], "caution": "Some of these results are doubtful; see the notes after them.", "structure": {"cell": {"a": 7.332, "c": 3.805}, "sites": [["Sc", "3f", 0.4078, 0, 0], ["Hf", "3g", 0.7607, 0, 0.5], ["Fe", "1a", 0, 0, 0], ["As", "2d", "1/3", "2/3", 0.5]], "relaxed_in": "r²SCAN", "starting_structure": "a calculated one from the Open Quantum Materials Database"}, "values": {"sites": {"Sc": {"Vzz_1e21_V_per_m2": -3.65, "asymmetry": 0.2, "isotope": "45Sc", "quadrupole_coupling_size_MHz": 19.4, "highest_NQR_line_MHz": 4.14}, "Hf": {"Vzz_1e21_V_per_m2": 8.39, "asymmetry": 0.25, "isotope": "177Hf", "quadrupole_coupling_size_MHz": 683, "highest_NQR_line_MHz": 146}, "Fe": {"Vzz_1e21_V_per_m2": -1.84, "asymmetry": 0.0}, "As": {"Vzz_1e21_V_per_m2": -0.27, "asymmetry": 0.0, "Vzz_axis": "along c", "isotope": "75As", "quadrupole_coupling_size_MHz": 2.0, "highest_NQR_line_MHz": 1.0}}}, "ground_state": {"method": "r²SCAN", "program": "dft", "energy_above_hull_meV_per_atom": 79, "magnetic_order": "ferromagnetic"}, "notes_on_the_results": {"notes": ["By Löwdin's projections, As's p orbital along the axis of Vzz holds 1.36 electrons, and the two across it 1.36 each on average. These counts move charge from anions to cations, so they compare only between sites with like neighbours, and to about 0.03 electron. In our tests an imbalance of under 0.2 electron followed the gradient poorly.", "At Sc, Hf and Fe, a coarser mesh of k-points may change the gradient by up to a quarter, or by 0.04 × 10²¹ V/m² where it is small."]}, "run_times": {"this_property": ["r²SCAN single point with electric field gradients, 2 runs (9 atoms, spin-polarised): 86 s (1,377 k-points) and 2.3 min (2,662 k-points) on 16 vCPUs (Intel Xeon).", "r²SCAN single point (9 atoms, 624 k-points, spin-polarised): 2.9 min on 4 vCPUs (Intel Xeon).", "Together these used 71 vCPU-minutes."]}}